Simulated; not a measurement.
{"formula": "VO(PO4)", "space_group": "C2/c", "property": "spin–orbit splittings at the band edges", "method": {"name": "r²SCAN with spin–orbit coupling", "program": "dft", "known_error": "In our tests on 11 semiconductors with no atom heavier than tellurium, r²SCAN's split-off energies were typically 5% under the measured ones (in Carrier and Wei, arXiv:cond-mat/0403409), while its gaps are usually too narrow, and its spin splittings have had only one test against measurement (Sakano et al., arXiv:1205.3005)."}, "notes": ["The bands, and so the gap, were made self-consistent with spin–orbit coupling, with no atom moved.", "The crystal has an inversion, which with time reversal keeps every level twofold, so no band's spins are split.", "Coordinates of k are in the reciprocal axes of the conventional cell.", "The remaining notes are on the crystal's structure and ground state.", "The gap in r²SCAN is typically 20 to 30% too narrow, by our tests."], "structure": {"cell": {"a": 7.15, "b": 7.192, "c": 6.976, "beta": 118.98}, "sites": [["V", "4a", 0, 0, 0], ["P", "4e", 0, 0.376, 0.25], ["O", "4e", 0, 0.9404, 0.25], ["O", "8f", -0.0004, 0.2517, 0.0697], ["O", "8f", 0.1964, 0.5009, 0.3483]], "relaxed_in": "r²SCAN", "starting_structure": "a calculated one from the Materials Project"}, "values": {"r²SCAN_gap_without_the_coupling_eV": 1.48, "r²SCAN_gap_with_the_coupling_eV": 1.48, "valence_top_at": "near k = (0.37, 0, 0.24)", "conduction_bottom_at": "zone-boundary point k = (0.5, 0.5, 0)", "valence_spin_splitting_meV": 0, "valence_spin_splitting_coefficient_α_eV_Å": 0, "conduction_spin_splitting_meV": 0, "conduction_spin_splitting_coefficient_α_eV_Å": 0}, "ground_state": {"method": "r²SCAN", "program": "dft", "energy_above_hull_meV_per_atom": 74, "magnetic_order": "none"}, "notes_on_the_results": {"notes": ["Without the coupling, neither edge is a threefold level that lies clear of the other bands, so no split-off energy is given.", "The remaining notes are on the crystal's structure and ground state.", "The crystal lies 74 meV per atom above another structure of this formula, a measured one (COD 1526138) in space group Pnma."]}, "run_times": {"this_property": ["r²SCAN+SOC single point with band energies (14 atoms, 64 k-points, with a search for the band edges over many further k-points): 14 s on 16 vCPUs (AMD EPYC)."]}}